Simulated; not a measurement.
{"formula": "Ta2WCr", "space_group": "Fm-3m", "property": "orbital make-up of the electronic states", "method": {"name": "r²SCAN, with Löwdin's projections of the states", "program": "our DFT code", "known_error": "In our tests on 61 crystals, our DFT code and VASP agreed within 0.05 eV on a centre and 1 point on a share nine times in ten, but another choice of orbitals often changes a share by 10 to 60% of itself, and typically moves a centre by 0.1 eV, or by 0.3 for an early metal's d and 0.7 for a metal's p."}, "notes": ["Our DFT code projects the states on free atoms' orbitals, made orthogonal by Löwdin's method, and our own script averages over energy, so counts and shares are approximate.", "A shell's centre is the mean energy of the middle 80% of its filled states, over all its element's atoms, and its marks are the means around their 10% and 90% points. Its count includes its share of the bonds, so a formally empty shell has one too.", "Energies are from the Fermi level, and states are counted down to −17 eV. A shell may have gaps between its marks, so its centre is a mean and needn't be a level. Weight in a distant band can pull a mark far out, and the centre too.", "Densities of states are of both spins, and are converged to about 5%, except beside narrow peaks and in dips. Those at the Fermi level are averaged over about 0.1 eV, so beside a steep edge they take in its tail.", "The rest of the states lies in shells that aren't named, such as most elements' outer s, or in no orbital, as between the atoms. Most metals' empty p shells aren't projected on, so their neighbours' counts and shares take in part of that weight.", "These states are calculated without spin–orbit coupling, which would split Ta 5d and W 5d.", "The remaining notes are on the crystal's structure and ground state.", "r²SCAN puts the magnetic metals Cr, Fe and Co too low in energy beside many of their compounds, so one that has been made can seem unstable, most of all where that element is among its competing phases.", "r²SCAN can give a metal moments that are too large, or that the real one lacks, and can choose the wrong order."], "caution": "The crystal's structure or ground state is in some doubt; see the notes after the results.", "structure": {"cell": {"a": 6.352}, "sites": [["Ta", "8c", 0.25, 0.25, 0.25], ["W", "4a", 0, 0, 0], ["Cr", "4b", 0.5, 0.5, 0.5]], "relaxed_in": "r²SCAN", "starting_structure": "a calculated one from the Alexandria database"}, "values": {"filled_shells": {"Ta 5d": {"electrons_per_atom": 4.0, "centre_eV": -2.18, "lower_mark_eV": -4.2, "upper_mark_eV": -0.5}, "W 5d": {"electrons_per_atom": 5.1, "centre_eV": -2.08, "lower_mark_eV": -4.0, "upper_mark_eV": -0.6}, "Cr 3d": {"electrons_per_atom": 5.1, "centre_eV": -1.6, "lower_mark_eV": -3.6, "upper_mark_eV": -0.3}}, "states_at_the_fermi_level_per_eV_per_atom": 0.88, "mean_states_per_eV_per_atom_in_ranges_from_the_fermi_level": {"−1.5 to 0 eV": 1.31, "−0.3 to 0 eV": 1.15, "0 to 0.3 eV": 0.61, "0 to 1.5 eV": 0.51}, "shares_at_the_fermi_level_percent": {"Cr 3d": 37, "Ta 5d": 34, "W 5d": 15, "the rest": 15}, "states_at_the_fermi_level_per_eV_per_atom_of_its_element": {"Ta 5d": 0.59, "W 5d": 0.52, "Cr 3d": 1.31}}, "ground_state": {"method": "r²SCAN", "program": "our DFT code", "energy_above_hull_meV_per_atom": 89, "magnetic_order": "antiferromagnetic"}, "notes_on_the_results": {"notes": ["Within 1.5 eV of the Fermi level the density of states, per eV and atom and averaged over about 0.1 eV, is highest (1.53) at −1.45 eV. It stays above half of that from −2.33 to +0.08 eV, which reaches beyond those 1.5 eV. Within 1.5 eV of the Fermi level it is lowest (0.34) at +1.05 eV.", "The remaining notes are on the crystal's structure and ground state.", "In its magnetic order, a distortion strains the crystal by up to 0.7%, which is averaged out in the structure that is given."]}, "run_times": {"this_property": ["Our DFT code, r²SCAN single point with density of states (8 atoms, 384 k-points, 2,475-point k-mesh for the density of states, spin-polarised): 18 s on 16 vCPUs (Intel Xeon)."]}}